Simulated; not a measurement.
{"formula": "ScAgAl", "space_group": "P-6m2", "property": "optical response and colour of a metal", "method": {"name": "r²SCAN", "program": "dft", "known_error": "In our tests on 21 metals, its reflectance near 633 nm missed the measured one by 4 percentage points in the median, but by 19 to 28 in copper, TiN and AuAl₂, and in an earlier test by 38 in VN."}, "notes": ["The spectrum is that of independent particles, without local fields or spin–orbit coupling. The free electrons' damping isn't calculated, but taken as 0.1 eV. The transitions between bands are smeared by 0.1 eV, and their lifetimes, which would smooth peaks and dips, are left out.", "A reflectance is a flat surface's at normal incidence, and the colour is that of its mirror reflection in daylight. They and ε are means over polarisations. The film is free-standing and has that mean ε, and the sunlight is AM1.5G. The sphere is far smaller than the wavelength, and a value for a range is a mean over photon energy.", "r²SCAN puts the filled d bands of Ag too high, so any transitions from them begin too low, in a true metal by some tenths of an eV. These are the figures of the magnetic order that is given, and can change much with that order. The plasma energy and colour can be far off if the moments are false.", "The lowest plasmon is taken as the first energy at which ε₁ rises through zero with an ε₂ under 2, or under 5 if that zero is sharp. The strongest peak of energy loss can lie far higher. Over 8 eV ε₁ often grazes zero, so the plasmon can be many eV wide, and another zero could have counted. Its energy hasn't been tested against measurement."], "caution": "The crystal's structure or ground state is in some doubt; see the notes after the results.", "values": {"unscreened_plasma_energy_of_free_electrons_eV": 4.87, "least_unscreened_plasma_energy_over_polarisations_eV": 4.03, "polarisation_of_plasmon_and_onset": "along c", "lowest_plasmon_eV": 12.54, "interband_onset_eV": null, "reflectance_percent": {"450 nm": 44, "550 nm": 50, "633 nm": 59, "650 nm": 60}, "permittivity_at_633_nm": {"ε1": -6.2, "ε2": 13}, "interband_ε2": {"0.5 eV": 11, "0.75 eV": 5.8, "1 eV": 22, "1.25 eV": 44, "1.5 eV": 23, "2 eV": 12, "3 eV": 9.4, "5 eV": 10}, "plasmonic_quality_−ε1/ε2_at_633_nm": 0.49, "colour_CIELAB": {"L*": 77, "a*": 4, "b*": 7, "C*": 8}, "sunlight_absorbed_by_an_opaque_piece_percent": 42, "daylight_through_a_10_nm_film_percent": 37, "width_of_hyperbolic_range_eV": 0.08, "absorption_of_a_small_sphere_in_water_um2_per_um3": {"400 to 700 nm": 23, "700 to 1350 nm": 4.9}, "mean_interband_ε2_from_800_to_2500_nm": 22}, "structure": {"cell": {"a": 4.52, "c": 3.183}, "sites": [["Sc", "1a", 0, 0, 0], ["Ag", "1d", "1/3", "2/3", 0.5], ["Al", "1f", "2/3", "1/3", 0.5]], "relaxed_in": "r²SCAN", "starting_structure": "a calculated one from the Alexandria database"}, "ground_state": {"method": "r²SCAN", "program": "dft", "energy_above_hull_meV_per_atom": 23, "magnetic_order": "ferromagnetic"}, "notes_on_the_results": {"notes": ["The free electrons' plasma energy is 4.87 eV (4.0 across c and 6.2 along c). The plasmon is given for light polarised along c, where the crystal conducts best. That polarisation's ε₁ first rises through zero at 3.20 eV, but with an ε₂ of 5.1 that is too damped to count as a plasmon. The lowest zero that is sharp, or has little loss, is the plasmon at 12.54 eV.", "Up to 8 eV, the mean ε₂ of the transitions between bands has local peaks of 44 at 1.2 eV and 13 at 4.6 eV. For light polarised along c, the ε₂ of the transitions between bands is already over 1 at 0.3 eV, the lowest energy that is looked at, so no onset is given. A clear window, in which it stays under 1 just above the plasmon, is looked for only where the plasmon lies under 5 eV.", "At 633 nm, by axis, ε is −3.6 + 13i across c and −11 + 11i along c. Depending on the polarisation, it reflects 53% across c and 70% along c, a contrast of 17 points.", "Between 0.5 and 5 eV, a small sphere of it in water absorbs with its most prominent peak at 3.16 eV, where its cross-section for each volume is 38 μm² per μm³ and ε is −0.55 + 5.1i for the polarisation that absorbs most. By 5 eV that cross-section has risen further, to 51. The sphere's plasmon needs ε₁ near −3.5 and a small ε₂.", "From 0.83 eV to 0.91 eV the crystal is hyperbolic: ε₁ is negative for one polarisation and positive for another, and in both larger in size than ε₂. The loss matters least at 0.88 eV, where ε is 18 + 13i across c and −20 + 14i along c. Its lower end is set by the positive ε₁, and just beyond it ε is 10 + 10i across c. Its upper end is set by the negative ε₁, and just beyond it ε is −15 + 16i along c.", "The remaining notes are on the crystal's structure and ground state.", "Learned potentials relaxed some other structures of this formula and put them higher, and DFT didn't calculate them, so one may still be lower.", "DFT often gives a metal weak moments that the real one lacks, so this one's may not be real."]}, "run_times": {"this_property": ["r²SCAN single point with independent-particle optics (3 atoms, 4,725 k-points, 23 empty bands, spin-polarised): 13 min on 4 vCPUs (AMD EPYC)."]}}